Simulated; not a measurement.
{"formula": "Sr2AlNbO6", "space_group": "Fm-3m", "property": "point defect", "of": {"defect": "Nb vacancy"}, "method": {"name": "DD-RSH-CAM supercell at one k-point, with the atoms held where r²SCAN left them after a search in PBEsol, and corrected for its size", "program": "VASP 6.6.1, with our DFT code for the band gap and the permittivities, and pydefect 0.10.1 for the correction"}, "notes": ["Only the nearest neighbours are listed, so longer bonds may be left out.", "The remaining notes are on the crystal's structure and ground state.", "In a wide-gap oxide of Ti, V, Nb, Ta, Mo or W, the gap in r²SCAN is typically 0 to 15% below the measured edge of absorption, by our tests."], "caution": "Some of these results are doubtful; see the notes after them.", "values": {"host_band_gap_eV": 5.73, "stable_charges": null, "transition_levels": [{"charges": "+3/-1", "above_valence_band_eV": null, "below_conduction_band_eV": null}, {"charges": "-1/-2", "above_valence_band_eV": 2.54, "below_conduction_band_eV": 3.19}, {"charges": "-2/-5", "above_valence_band_eV": 2.66, "below_conduction_band_eV": 3.06}]}, "structure": {"cell": {"a": 7.788}, "sites": [["Sr", "8c", 0.25, 0.25, 0.25], ["Al", "4a", 0, 0, 0], ["Nb", "4b", 0.5, 0.5, 0.5], ["O", "24e", 0.2455, 0, 0]], "relaxed_in": "r²SCAN", "starting_structure": "a calculated one from the Materials Cloud three-dimensional crystals database, as copied in the data set Massive Atomic Diversity"}, "ground_state": {"method": "r²SCAN", "program": "our DFT code", "energy_above_hull_meV_per_atom": 0, "magnetic_order": "none"}, "notes_on_the_results": {"notes": ["Charges from +3 to −5 were calculated, in a supercell of 60 atoms whose images lie 9.5 Å apart. There, at one mean-value k-point, away from Γ, VASP relaxed 58 defect structures with PBEsol, and then, with r²SCAN, the best at each charge that the defect held. A relaxation stops, often at its first step in the second functional, once it is predicted to gain under 4 meV more in the first or 8 meV in the second, and that gain is counted. One that runs out of steps may have up to 50 meV left. The size correction (after Kumagai and Oba) uses a static permittivity of 26.", "VASP then ran DD-RSH-CAM on nine of the defect's structures and on the perfect cell, with the atoms held. Those are the states that were stable in r²SCAN or might become so, and the hybrid hasn't tested any other charge. The valence-band top is the perfect cell's highest level, moved by r²SCAN's step from its k-point to the true top, and the gap of 5.7 eV is DD-RSH-CAM's by our DFT code. DD-RSH-CAM's share of exact exchange falls from 100% at short range to 24% at long range, which is the inverse of the crystal's electronic permittivity, and is half way between at 0.3 Å. Where a band edge is made of d levels whose shell isn't full, DD-RSH-CAM's gap can be far too wide: by 1 to 3 eV in the monoxides from MnO to NiO (Liu et al., 2020, J. Phys.: Condens. Matter 32, 015502). In our tests it is 0.7 eV too wide in TiO₂, whose shell is empty, and in LiCoO₂, whose cobalt has no moment, it is 6.5 eV where HSE06 gives 4.2.", "The study in r²SCAN has these doubts. The closed shell at a charge of +1 came out unstable beside a stable open one, from whose structure it wasn't started. So a lower form or spin of it may have been missed, and its energy and levels aren't settled. With the Fermi level at the conduction-band bottom, Al on Nb's site and a distant vacancy of Al together cost 1.9 eV less, so there this vacancy may turn into such a pair. The hybrid ran only on its structures, so a level beside a charge of +1 isn't settled here either.", "As the Fermi level rises through the gap, the defect's charge seems to go from +3 to −1, then −2, then −5. (+3/−1) isn't settled, and came out 2.30 eV above the valence-band top and 3.43 eV below the conduction-band bottom. It takes more than one electron at once (negative U), and there the charge +2 lies 0.16 eV higher, +1 lies 0.23 eV higher and 0 lies 0.27 eV higher. (−1/−2) lies 2.54 eV above the valence-band top and 3.19 eV below the conduction-band bottom. (−2/−5) lies 2.66 eV above the valence-band top and 3.06 eV below the conduction-band bottom. It takes more than one electron at once (negative U), and there the charge −3 lies 1.01 eV higher and −4 lies 0.69 eV higher.", "Counting from the valence-band top, the study from r²SCAN's energies, in HSE06's gap of 4.5 eV, has (+3/0) at 1.40 eV; (0/−1) at 1.49 eV; (−1/−4) at 1.80 eV; (−4/−5) at 1.86 eV. That puts (+3/0) 3.11 eV, (0/−1) 3.03 eV, (−1/−4) 2.71 eV and (−4/−5) 2.65 eV below HSE06's conduction-band bottom. Not all of that study's levels are settled.", "At a charge of −5, its 6 nearest O (at first 1.98 Å away) move about 0.15 Å outwards. At a charge of −2, with one unpaired electron and 93% of the atoms' spin on two O, its 6 nearest O (at first 1.98 Å away) move by up to 0.2 Å outwards and 0.4 Å inwards, and two O have formed a bond of 1.35 Å. At a charge of −1, one O atom nearby moves 1.6 Å, and then has 2 O at 1.48 Å. At a charge of +3, one O atom nearby moves 1.8 Å, and then has 2 O at 1.47 Å, while one other O atom moves 1.8 Å, and 6 atoms have between them formed 4 O–O bonds of 1.47 Å.", "At a charge of 0, DD-RSH-CAM leaves a force of 2.0 eV/Å, net of any in the perfect cell, on an atom of a localised state that misses being stable by 0.27 eV, so that state might gain up to some tenths of an eV by relaxing.", "At a charge of −3 or above, the vacancy's holes can bond the anions around it in many ways. So further starting structures brought those anions together, or moved one towards the empty site. The most promising new structures, if any, were also relaxed in r²SCAN, and count where it finds them clearly lower. A still lower one isn't ruled out. At a charge of −5 the correction for the cell's size is 3.7 eV. It takes the charge as a point, and hasn't been tested here at so high a charge, so what rests on that state is less sure than usual. Not every starting structure settled in the search for a distortion that traps a hole at a charge of −5, so a lower state at a charge of −4 may have been missed."], "on_the_method": {"known_error": "This sort of defect wasn't checked systematically, but donors' levels deeper than 0.1 eV were 0.4 eV from measured ones on average, and anion vacancies' 0.2 eV."}}, "run_times": {"this_property": ["Our DFT code, r²SCAN DFPT permittivity and Born charges with their ground state (10 atoms, 4×4×4 k-mesh, further k-points of its own for the field's response): 11 s on 4 vCPUs (AMD EPYC).", "Our DFT code, RPA@r²SCAN dielectric matrix at one q-point with its ground state (10 atoms, 4 k-points, 1,060 empty bands, 150 eV screening cutoff): 9 s on 16 vCPUs (Intel Xeon).", "Our DFT code, DD-RSH-CAM single point (10 atoms, 4×4×4 k-mesh): 14 s on 16 vCPUs (Intel Xeon).", "Our DFT code, r²SCAN single point (10 atoms, 4×4×4 k-mesh): 4 s on 4 vCPUs (Intel Xeon 6975P-C).", "Our DFT code, HSE06 single point (10 atoms, 4×4×4 k-mesh): 8 s on 16 vCPUs (Intel Xeon).", "Our DFT code, r²SCAN single point with band energies (10 atoms, 6×6×6 k-mesh, bands at 4 k-points): 6 s on 4 vCPUs (Intel Xeon 6975P-C).", "Our DFT code, r²SCAN DFPT Γ-point phonons, permittivity and Born charges with their ground state (10 atoms, 4×4×4 k-mesh, further k-points of its own for the field's response): 24 s on 4 vCPUs (AMD EPYC).", "pydefect, finite-size charge corrections, 84 runs: 1 to 3 s each on 4 vCPUs, summing to 3.2 min.", "Its runs, timed or not, include those on the perfect crystal, and the semilocal search for the defect's structures."]}}